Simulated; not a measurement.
{"formula": "Pt2Ga2Al", "space_group": "P-3m1", "property": "relaxed structure and formation energy", "method": {"name": "r²SCAN", "program": "our DFT code", "known_error": "On alloys and other crystals with few anions or none in our tests, it missed measured formation enthalpies by 0.05 eV per atom and volumes by 1.5% on average. Its competing phases and elements may have used any of our builds. Put on one zero, their energies agreed within 0.13 meV per atom in nine of ten, but about one magnetic run in fifty ended in another state."}, "notes": ["A learned potential took the relaxation's first steps, and DFT finished it. No distortion of lower symmetry was looked for, except any that an order of spins or orbitals brings, so the crystal may be unstable against one.", "The values with spin–orbit coupling rest on a further run, with no atom moved. All the others leave it out. In our tests on six compounds, our DFT code and VASP differed by 0.01 eV per atom on average in the coupling's effect on the formation energy.", "The hull is built from a list of measured and predicted phases of these elements, in the same method. Most of those were relaxed by a learned potential and then loosely by DFT, which in a few left the potential's cell as it was.", "In our tests the cohesive energies of 22 transition metals missed by 0.4 eV per atom on average, and a compound carries its elements' errors in proportion.", "The states at the Fermi level are averaged over about 0.1 eV.", "The formation energy is relative to fcc Pt, α-Ga and fcc Al.", "Our list of phases has no other structure of this formula, so none was compared."], "structure": {"cell": {"a": 4.245, "c": 5.178}, "sites": [["Pt", "2d", "1/3", "2/3", 0.1607], ["Ga", "2d", "1/3", "2/3", 0.6443], ["Al", "1a", 0, 0, 0]], "relaxed_in": "r²SCAN", "before_relaxation": {"source": "a calculated one from the Alexandria database", "space_group": "P-3m1", "cell": {"a": 4.304, "c": 5.195}, "sites": [["Pt", "2d", "1/3", "2/3", 0.1588], ["Ga", "2d", "1/3", "2/3", 0.6443], ["Al", "1a", 0, 0, 0]]}}, "values": {"formation_energy_eV_per_atom": -0.794, "energy_above_hull_meV_per_atom": 29, "cohesive_energy_eV_per_atom": 4.92, "band_gap_eV": 0.0, "states_at_fermi_level_per_eV_per_atom": 0.18, "unenhanced_sommerfeld_coefficient_mJ_per_K2_per_mol_of_atoms": 0.42, "density_g_per_cm3": 11.44, "volume_Å3_per_atom": 16.16, "magnetic_order": "none", "formation_energy_with_spin_orbit_eV_per_atom": -0.771, "band_gap_with_spin_orbit_eV": 0.0, "states_at_fermi_level_with_spin_orbit_per_eV_per_atom": 0.18, "dimensions_of_bonding": 3, "is_polar": false, "nearest_neighbours_Å": {"Pt–Ga": 2.5, "Pt–Al": 2.59}, "neighbours": {"Pt": "5 Ga (1 at 2.50, 3 at 2.65 and 1 at 2.67 Å), 3 Al at 2.59 Å and 3 Pt at 2.96 Å", "Ga": "5 Pt (1 at 2.50, 3 at 2.65 and 1 at 2.67 Å), 3 Ga at 2.87 Å and 3 Al at 3.07 Å", "Al": "6 Pt at 2.59 Å and 6 Ga at 3.07 Å"}, "lowest_mixture_of_other_formulas": [{"formula": "PtGa2", "space_group": "Fm-3m", "share_of_atoms": 0.6, "formation_energy_eV_per_atom": -0.63, "structure_is_from": "the Materials Project"}, {"formula": "PtAl", "space_group": "P2_13", "share_of_atoms": 0.4, "formation_energy_eV_per_atom": -1.11, "structure_is_from": "the Materials Project"}], "energy_above_that_mixture_meV_per_atom": 29}, "notes_on_the_results": {"notes": ["The relaxed crystal is itself among the listed phases, one from Alexandria.", "No lower state came from starting with parallel spins."]}, "run_times": {"relaxation_and_ground_state": ["The learned potential PET-MAD, first guess at the structure, which DFT may not use (5 atoms): 9 s on 4 vCPUs (AMD EPYC).", "Our DFT code, r²SCAN single point, 5 runs (5 atoms): from 6 s (135 k-points, spin-polarised) to 9 s (1,152 k-points) on 4 vCPUs (AMD EPYC), summing to 37 s.", "Our DFT code, r²SCAN relaxation (5 atoms, 525 k-points, 5 steps): 13 s on 4 vCPUs (AMD EPYC).", "Our DFT code, r²SCAN relaxation (5 atoms, 1,152 k-points, 6 steps): 10 s on 16 vCPUs (AMD EPYC).", "Our DFT code, r²SCAN single point with band energies (5 atoms, 486 k-points, bands at 330 k-points): 10 s on 4 vCPUs (AMD EPYC).", "Our DFT code, r²SCAN single point with density of states (5 atoms, 288 k-points, 2,304-point k-mesh for the density of states): 12 s on 4 vCPUs (AMD EPYC).", "Our DFT code, r²SCAN+SOC single point with density of states (5 atoms, 288 k-points, 2,304-point k-mesh for the density of states): 11 s on 16 vCPUs (AMD EPYC).", "Together these used 11 vCPU-minutes."]}}